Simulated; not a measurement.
{"property": "capture of carriers at a defect's level", "host": "germanium", "formula": "Ge", "space_group": "Fd-3m", "defect": "Cu on a site of Ge", "symbol": "Cu_Ge", "level": "(0/-1)", "series": ["Capture at the levels of Cu_Ge in germanium", "Capture at the (0/-1) level of Cu_Ge in germanium, alone and with a neighbouring defect", "Capture at the (0/-1) level of defects on a site of Ge in germanium", "Capture at the (0/-1) level of Cu on a group-IV site, in several hosts"], "method": "Every value is calculated by DFT, and not measured, in our plane-wave PAW DFT code. Each is under its method's name: the screened hybrid HSE06; DD-r²SCAN, which is r²SCAN with a share of 1/ε∞ = 0.065 of unscreened exact exchange; the middle-range hybrid HISS; or plain r²SCAN, whose gap is too narrow. The cell has 216 sites, on the measured lattice (at 298 K, doi:10.1107/S0021889875010965), with a shifted 2×2×2 k-mesh and smooth cutoffs centred on 360 eV (HSE06 and HISS) and 450 eV (DD-r²SCAN and r²SCAN). The defect's runs and the band edges take large frozen cores for Ge. Each charge's start came from a search of many sites, shapes and spins in r²SCAN and HSE06. HSE06 relaxed those starts. To find two states that a downhill path joins, one charge's structure is then given the other charge and relaxed. Each method relaxed both states at those spins, and followed each along the line through the minima, with closed shells kept unpolarised. Lower electronic states were searched for at both minima's structures, and not at the other points. The points take a looser SCF tolerance than the default, which moved a test's energy by under 0.2 meV. Where the carrier leaves its orbital on the defect, the difference of the two curves is extended as a straight line. Levels have Kumagai and Oba's correction (Phys. Rev. B 89, 195205), and count from that method's own band edges. Cross-sections follow Alkauskas, Yan and Van de Walle (Phys. Rev. B 90, 075202), on each method's anharmonic curves. All take HSE06's electron–phonon coupling with the bands within 26 meV of the edge, uncorrected for the cell's charge, and a point charge's Sommerfeld factor at HSE06's harmonic mean mass. That analysis is by our own code. There is no spin–orbit coupling, dispersion term, vibrational entropy or narrowing of the gap by vibrations.", "lab_check": {"result": "This kind missed most of the marks that were set before it was compared with measurements. Only its levels passed. The figures are HSE06's, mostly for Si, Ge and GaN, and no gate oxide or silicon nitride was checked.", "levels": "Passed in HSE06 and DD-r²SCAN, and missed in the other two. 55 of 57 were found, and missed by 0.13 eV on average (10% of the gap), and by up to 0.67. DD-r²SCAN's missed by 0.13, HISS's by 0.18 and r²SCAN's by 0.28. Differences within a host missed by 0.14 eV, which is 90% of their mean size, though those over 0.2 eV had the right sign in 93% of pairs. The only three in oxides (Ga₂O₃ and ZnO) were all about 0.4 eV too shallow (34 to 71% of their depth). HSE06's gaps of GaN and AlN are 8% too narrow, and the other hybrids' 5 to 16% too wide. Oxides' gaps may be further off.", "relaxation_energies": "Missed. 20 were too large by 0.17 eV on average (53% of the measured mean), as an offset and not a factor, and the other hybrids' were larger still. In GaN about 0.07 eV of that comes from how the measured ones are defined. Changes within a host were good to 28%, and those over 0.1 eV had the right sign in 96% of pairs. Ten phonon energies were 37% too low, largely as they leave out the ions beyond the cell.", "light": "Missed. All 16 energies were too low, by 0.45 eV on average (17%; DD-r²SCAN's missed by 12% and HISS's by 11%) and by up to 1.3 in ZnO, though changes over 0.2 eV within a host all had the right sign. Ten widths in GaN were within 11% on average, but their order was unreliable.", "cross_sections": "Missed badly. 30 of 44 got a value. The 16 that release under three times their relaxation energy were off by a median factor of 10, and by up to 10⁵. The other 14 were off by a median factor of about 6,000, and by up to 10¹⁰ or more, nearly all too low, as were all 7 at attractive centres.", "barriers": "Missed. The cross-sections' own had a value for only 11, which missed by 0.02 eV on average, or as much as their size. Of the 16 classical barriers on the curves, 8 were under 0.1 eV, and the rest were 0.12 to 2.3 eV. So a high barrier or a small cross-section here doesn't show that the real capture is slow."}, "known_error": "A random sample, of 69 levels of 25 defects, was repeated in HSE06 in a cell about twice as large, at one k-point. In gaps over 2 eV the levels moved by 0.3% of the gap on average, the relaxation energies by 1.5% of their mean and the barriers by 5% of theirs. In narrower gaps those were 1.3%, 7% and 27%, the last mostly in a few cases. Cross-sections typically moved under twofold, but at worst by over 10⁵ (in Ge). By the later, fuller set of those repeats, about one in nine distances between the minima, and one in seven Huang–Rhys factors, moved by 10% or more. Searching 26 crossings in all coordinates changed their barriers by about 20% of their mean, and lowered 5 by over 0.1 eV. In a small cell, VASP's HSE06 repeated 172 sums of the two relaxation energies to 0.3% of their mean in the wider gaps, and to 0.5% in the narrower. In one more it ended in another electronic state, and was 55% higher. A barrier that rests on an extended curve is rough. Searching 47 defects again, with three times the random moves, found a state that was over 0.1 eV lower at 5 of their 154 stable charges (3%), all in oxides.", "definitions": "Q is the mass-weighted distance along the straight line from the higher charge's minimum (x = 0) to the lower's (x = 1). A charge's relaxation energy is its energy at the other's structure above its own minimum. Its phonon energy is from the cell's curvature along Q about that minimum, and its Huang–Rhys factor counts the phonons in its relaxation. A barrier on the curves is the least classical energy at which the two states meet, with the carrier at its band's edge. Tunnelling or a crossing off the line can make a real activation energy far lower, and a repulsive centre's field adds to it. Marcus's is (released − λ)²/4λ, for the mean relaxation energy λ, where the two are within twofold. A capture is inverted if it releases more than the final charge's relaxation energy. Light's energies are vertical ones, between the level and that band's edge. They're given where they lie in the gap and both charges keep the carrier on the defect, and don't show that it glows. A width is at half height, for a Gaussian. It takes one vibration along the line for all those in the cell, and so is narrower than they would give wherever soft and stiff ones both take part. A cross-section is for direct capture by many phonons alone, into one final structure, and is the coefficient over √(3kT/m), with the density-of-states mass. It leaves out capture through excited or hydrogen-like states, other vibrations, Auger capture and light, so a real one can be far larger. The carrier is taken to be in its band, though many oxides trap holes by themselves. A host's atom between the sites, with an empty site beside it, has sometimes just swung aside by about 1 Å, with its bonds whole. A small v is a vacancy.", "notes_with_values_in_HSE06_unless_they_name_another_method": ["Some of these results are doubtful; see the notes after them."], "band_gap_eV": {"HSE06": 0.79, "DD-r²SCAN": 0.7, "HISS": 1.06, "r²SCAN": 0.45}, "level_above_valence_band_eV": {"HSE06": 0.15, "DD-r²SCAN": 0.15, "HISS": 0.15, "r²SCAN": 0.1}, "distance_between_the_minima_u½Å": {"HSE06": 2.65, "DD-r²SCAN": 1.78, "HISS": 1.74, "r²SCAN": 1.21}, "longest_move_of_an_atom_Å": {"HSE06": 0.1, "DD-r²SCAN": 0.06, "HISS": 0.06, "r²SCAN": 0.04}, "states": [{"charge": 0, "net_spin_μB": 1, "structure_in_HSE06": "One Cu lies on a 4-fold site of Ge, with 4 Ge at 2.34 Å.", "relaxation_energy_eV": {"HSE06": 0.04, "DD-r²SCAN": 0.02, "HISS": 0.03, "r²SCAN": 0.01}, "phonon_energy_meV": {"HSE06": 8, "DD-r²SCAN": 8, "HISS": 10, "r²SCAN": 9}, "Huang_Rhys_factor": {"HSE06": 4.8, "DD-r²SCAN": 2.7, "HISS": 3.0, "r²SCAN": 1.1}}, {"charge": -1, "net_spin_μB": 2, "structure_in_HSE06": "One Cu lies on a 4-fold site of Ge, with 4 Ge at 2.33 Å.", "relaxation_energy_eV": {"HSE06": 0.05, "DD-r²SCAN": 0.03, "HISS": 0.05, "r²SCAN": 0.02}, "phonon_energy_meV": {"HSE06": 5, "DD-r²SCAN": 8, "HISS": 12, "r²SCAN": 10}, "Huang_Rhys_factor": {"HSE06": 8.5, "DD-r²SCAN": 3.5, "HISS": 4.3, "r²SCAN": 1.7}}], "electron_capture": {"reaction": "Cu_Ge(0) + e⁻ → Cu_Ge(-1)", "centre": "neutral", "energy_released_eV": {"HSE06": 0.64, "DD-r²SCAN": 0.55, "HISS": 0.91, "r²SCAN": 0.34}, "barrier_rests_on_an_extended_curve_in": "HSE06, DD-r²SCAN and r²SCAN", "barrier_on_the_curves_eV": {"HSE06": 2.39, "DD-r²SCAN": 1.53, "HISS": "over 2.5", "r²SCAN": 0.7}, "Marcus's_barrier_eV": {"HSE06": 2.11, "DD-r²SCAN": "over 2.5", "HISS": "over 2.5", "r²SCAN": 2.1}, "emitted_light_eV": {"HSE06": 0.6, "DD-r²SCAN": 0.53, "HISS": 0.86, "r²SCAN": 0.33}, "its_width_at_0_K_eV": {"HSE06": 0.05, "DD-r²SCAN": 0.04, "HISS": 0.06, "r²SCAN": 0.03}, "absorbed_light_that_frees_the_carrier_eV": {"HSE06": 0.68, "DD-r²SCAN": 0.57, "HISS": 0.94, "r²SCAN": 0.35}, "doubts_on_the_cross_section": "In HSE06 the capture releases over three times its relaxation energy, where one vibration gives far too little, and other routes usually take over.", "direct_multiphonon_cross_section_at_300_K_cm²": {"HSE06": "under 1e-24", "DD-r²SCAN": "under 1e-24", "HISS": "under 1e-24", "r²SCAN": "under 1e-24"}, "in_HSE06": {"coupling_eV_per_u½Å": 0.0018, "coupling_taken_at": "Cu_Ge(0)", "Sommerfeld_factor_at_300_K": 1.0}}, "hole_capture": {"reaction": "Cu_Ge(-1) + h⁺ → Cu_Ge(0)", "centre": "attractive", "energy_released_eV": {"HSE06": 0.15, "DD-r²SCAN": 0.15, "HISS": 0.15, "r²SCAN": 0.1}, "barrier_rests_on_an_extended_curve_in": "HSE06, DD-r²SCAN and r²SCAN", "barrier_on_the_curves_eV": {"HSE06": 0.12, "DD-r²SCAN": 0.3, "HISS": "not found, as too few points count", "r²SCAN": "0.2 to 0.3, by where the extension begins"}, "Marcus's_barrier_eV": {"HSE06": 0.07, "DD-r²SCAN": 0.17, "HISS": 0.07, "r²SCAN": 0.16}, "emitted_light_eV": {"HSE06": 0.11, "DD-r²SCAN": 0.13, "HISS": 0.12, "r²SCAN": 0.09}, "its_width_at_0_K_eV": {"HSE06": 0.03, "DD-r²SCAN": 0.03}, "absorbed_light_that_frees_the_carrier_eV": {"HSE06": 0.19, "DD-r²SCAN": 0.18, "HISS": 0.2, "r²SCAN": 0.12}, "no_cross_section": "No usable electron–phonon coupling was obtained."}, "agreement_between_methods": {"the_level_lies": {"in the gap's lower half": "HSE06, DD-r²SCAN, HISS and r²SCAN"}, "the_lower_barrier_on_the_curves_is": {"the hole's": "HSE06 and DD-r²SCAN"}, "the_electron's_capture_is": {"inverted": "HSE06, DD-r²SCAN, HISS and r²SCAN"}, "the_hole's_capture_is": {"inverted": "HSE06, DD-r²SCAN, HISS and r²SCAN"}, "range_of_λ_among_the_hybrids_as_percent_of_its_mean": 52}, "atoms_in_HSE06": {"orbital_that_takes_the_carrier": "By Löwdin's projections at x = 0.5 and one k-point, which can make like atoms differ, it has 13% on Ge1 (mostly p), 6% on Ge2 (mostly p), 6% on Ge3 (mostly p) and 5% on Cu1 (mostly d), and 25% on the half of the atoms that is furthest from the defect.", "bonds_and_near_distances_that_change_most_Å_from_0_to_-1": ["Ge8–Ge2 2.430 → 2.453", "Ge1–Ge7 2.430 → 2.452", "Ge4–Ge10 2.430 → 2.452", "Ge3–Ge9 2.430 → 2.452", "Ge6–Ge2 2.469 → 2.452", "Ge5–Ge1 2.469 → 2.452"], "columns": "atom | place at x = 0, in Å from the defect's middle | move to x = 1, in Å | moments at x = 0 and 1, in μB", "nearest_atoms": ["Cu1 | 0.00 0.00 0.00 | 0.00 0.00 0.00 | 0.09 0.24", "Ge1 | 1.39 1.27 1.39 | -0.05 0.07 -0.04 | 0.05 0.13", "Ge2 | -1.39 -1.27 1.39 | 0.04 -0.07 -0.04 | 0.05 0.13", "Ge3 | 1.39 -1.27 -1.39 | -0.04 -0.07 0.04 | 0.05 0.13", "Ge4 | -1.39 1.27 -1.39 | 0.04 0.07 0.04 | 0.05 0.13", "Ge5 | 0.03 2.77 2.80 | 0.00 0.04 0.01 | 0.01 0.03", "Ge6 | -0.03 -2.77 2.80 | 0.00 -0.04 0.01 | 0.01 0.03", "Ge7 | 2.86 0.01 2.86 | -0.05 0.02 -0.05 | 0.02 0.03", "Ge8 | -2.86 -0.01 2.86 | 0.05 -0.02 -0.05 | 0.02 0.03", "Ge9 | 2.86 -0.01 -2.86 | -0.05 -0.02 0.05 | 0.02 0.03", "Ge10 | -2.86 0.01 -2.86 | 0.05 0.02 0.05 | 0.02 0.03"]}, "curves_in_HSE06": {"columns": "x | Q in u½Å | the cell's energy in eV above its own minimum, of Cu_Ge(0) | of Cu_Ge(-1). Brackets mark a point that the curve leaves out, as one charge's electrons are changing their state there or before it, and a dash one that wasn't obtained.", "points": ["-5.28 | -13.97 | 2.600 | (3.215)", "-3.99 | -10.55 | 1.409 | 1.966", "-2.76 | -7.31 | 0.626 | 1.054", "-1.67 | -4.42 | 0.207 | 0.484", "0.00 | 0.00 | 0.000 | 0.046", "0.25 | 0.66 | 0.003 | 0.022", "0.50 | 1.32 | 0.012 | 0.008", "0.75 | 1.99 | 0.025 | 0.001", "1.00 | 2.65 | 0.039 | 0.000", "3.23 | 8.55 | (0.259) | 0.234", "4.31 | 11.40 | – | 0.629", "5.65 | 14.95 | – | 1.400", "7.12 | 18.84 | – | 2.596"]}, "host_crystal": {"primitive_cell_Å": ["0.0000 2.8289 -2.8289", "-2.8285 -2.8288 0.0000", "0.0000 2.8289 2.8289"], "supercell_matrix": [[3, 6, 3], [3, 0, 3], [3, 0, -3]], "nearest_image_Å": 17, "means_over_directions_in_HSE06": {"optical_permittivity": 15.36, "static_permittivity": 15.4}, "masses_of_one_band_and_valley_in_HSE06": {"electron": {"density_of_states": 0.21, "harmonic_mean": 0.12}, "hole": {"density_of_states": 0.39, "harmonic_mean": 0.077}}}, "notes_on_the_results": {"notes_with_values_in_HSE06_unless_they_name_another_method": ["Cu_Ge(-1) has parallel spins that are shared among several atoms, which a hybrid's single determinant may favour too much.", "In the search for starts Cu_Ge(-1) had another spin within 0.1 eV, so its spin is undecided.", "In DD-r²SCAN and r²SCAN the carrier's orbital reaches across much of the cell, so its values may depend on the cell's size.", "In HISS and r²SCAN the carrier changes its orbital on the defect between the minima. The curves keep to one orbital, so barriers beyond that change are less sure."]}, "run_times": ["HSE06 relaxation and search for lower electronic states in our DFT code, 3 runs (216 atoms): 58 to 210 s each on one H200.", "HSE06 in our DFT code: both charges' relaxations, the points of both curves, and the searches for lower electronic states (216 atoms): 560 s on one H200.", "HSE06 relaxation of the perfect supercell, and band edges in the primitive cell, in our DFT code (216 atoms): 15 s on one H100.", "HSE06 electron–phonon couplings with the band edges in our DFT code (216 atoms): 187 s on one H200.", "DD-r²SCAN in our DFT code: both charges' relaxations, the points of both curves, and the searches for lower electronic states (216 atoms): 917 s on one H200.", "DD-r²SCAN relaxation of the perfect supercell, and band edges in the primitive cell, in our DFT code (216 atoms): 23 s on one H200.", "HISS in our DFT code: both charges' relaxations, the points of both curves, and the searches for lower electronic states (216 atoms): 879 s on one H200.", "HISS relaxation of the perfect supercell, and band edges in the primitive cell, in our DFT code (216 atoms): 36 s on one H200.", "r²SCAN in our DFT code: both charges' relaxations, the points of both curves, and the searches for lower electronic states (216 atoms): 3,495 s on 32 vCPUs (AMD EPYC).", "r²SCAN relaxation of the perfect supercell, and band edges in the primitive cell, in our DFT code (216 atoms): 61 s on 32 vCPUs (AMD EPYC)."]}